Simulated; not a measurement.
{"material": "amorphous In₆₆Mg₂₉Ge₅ oxide", "family": "amorphous oxide semiconductors", "design": {"base": "In", "second": "Ge", "second_percent": 5, "third": "Mg", "third_percent": 29, "fourth": null, "fourth_percent": 0}, "nominal_atomic_percent": {"Ge": 2.1, "In": 27.73, "Mg": 12.18, "O": 57.98}, "method": "The learned potential PET-MAD-S 1.6 cooled 6 melts of about 101 atoms (starting temperature 3200 to 3600 K) at 71 to 240 K/ps, with its pressure corrected to DFT's, to 45% of their starting temperature, and then to 300 K in a few ps. r²SCAN+rVV10 then relaxed each glass's atoms and volume at 0 K. Springs kept the hot anions from pairing. So fast a quench leaves more disorder than a real glass has, and the composition may really crystallise or unmix. VASP then calculated the cells in r²SCAN+rVV10 at one k-point, without spin. A cell counts as relaxed if no force is over 0.15 eV/Å. A learned potential proposes how the ions follow a strain or a field, and directions in which it slides are pinned. That can leave one cell's modulus a fifth too high. The moduli are Voigt's averages, an upper bound. Neighbours are counted within 1.32 times the cation's usual distance to its three nearest anions, and their means are over the cations. The mean bond length averages each kind of bond's median. The formation energy is from the elements' crystals and molecules, whose runs had their own cutoff and k-meshes, with no correction. The electrons' responses are plain r²SCAN's. The spectrum is of independent electrons on a finer mesh, with the empty bands raised by HSE06's shift. Tauc's line is fitted where α is 30,000 to 200,000 per cm, and no gap is given where it ends well below the cells' lowest transitions. The index is at 633 nm, from ε∞ in a finite field, with that spectrum's dispersion.", "check_against_measurements": {"summary": "Against measurements on dense films and bulk glasses of oxides and oxynitrides, this method's mean error, and its root-mean-square error in a change, were: density 1% low and 5% (45 cases); Young's modulus 18% low and 21% (29 cases); index 1% high and 3% (34 cases); dielectric constant κ 3% low and 37% (76 cases); Tauc gap 13% low and 23% (31 cases, and 1 with no value). Over amorphous materials of all sorts, they were 1% high and 2% for 50 bond lengths, and 1% high and 13% for 53 coordination numbers. No formation energy or thermal conductivity was compared.", "properties": {"density": {"bar": "met", "least_change_taken_as_resolved": "12%"}, "Young's modulus": {"bar": "missed, with an error in a change of 21% (23% among films), against a bar of 11% and 64% for predicting no change", "least_change_taken_as_resolved": "26%"}, "refractive index": {"bar": "missed, with an error in a change of 4.1% among films, against a bar of 3.5% and 19% for predicting no change", "least_change_taken_as_resolved": "7%"}, "dielectric constant κ": {"bar": "missed, with an error in a change of 37% (45% among films), against a bar of 15% and 90% for predicting no change", "least_change_taken_as_resolved": "57%"}, "mean bond length": {"bar": "missed, with an error in a change of 2.7% among films, against a bar of 2% and 22% for predicting no change", "least_change_taken_as_resolved": "4%"}, "mean coordination number": {"bar": "missed, with an error in a change of 13% (15% among films), against a bar of 10% and 69% for predicting no change", "least_change_taken_as_resolved": "17%"}}}, "density_g_per_cm3": {"mean": 5.912, "standard_error": 0.019, "cells": 6}, "youngs_modulus_gpa": {"mean": 108.846, "standard_error": 4.596, "cells": 6}, "refractive_index": {"mean": 2.02, "standard_error": 0.006, "cells": 4}, "static_dielectric_constant": {"mean": 13.781, "standard_error": 0.595, "cells": 4}, "mean_coordination": {"mean": 5.339, "standard_error": 0.037, "cells": 6}, "mean_bond_length_angstrom": {"mean": 2.112, "standard_error": 0.003, "cells": 6}, "formation_energy_ev_per_atom": {"mean": -2.049, "standard_error": 0.008, "cells": 6}, "reuss_lower_bound_on_youngs_modulus_gpa": 90.518, "neighbours": {"Ge": {"O": {"number": 4.167, "median_distance_angstrom": 1.77}}, "In": {"O": {"number": 5.56, "median_distance_angstrom": 2.158}}, "Mg": {"O": {"number": 5.027, "median_distance_angstrom": 2.043}}, "O": {"Ge": {"number": 0.143, "median_distance_angstrom": 1.77}, "In": {"number": 2.669, "median_distance_angstrom": 2.158}, "Mg": {"number": 1.063, "median_distance_angstrom": 2.043}}}, "notes_on_the_results": {"remarks": ["1 of the 6 melts showed Bragg peaks at first, and ended amorphous only when cooled again, faster.", "HSE06's highest filled and lowest empty levels at Γ, which may be a defect's, lie 2.54, 2.12, 2.58, 2.39 eV apart in the cells. It puts the six levels on each side of the gap 1.06 eV further apart, on average, than r²SCAN does.", "No Tauc gap is given, since the fitted line ends below the cells' lowest transitions.", "The cells' own indices are 2.004, 2.033, 2.022, 2.022, and those cells' mean density is 5.928 g/cm³."]}, "run_times": ["melt and quench on the learned potential PET-MAD-S 1.6 (with VASP's single points, to correct its pressure), 6 runs (100 to 102 atoms): 2,107 to 5,310 s each on 16 vCPUs (AMD EPYC, Intel Xeon).", "r²SCAN+rVV10 relaxation in VASP, 6 runs (100 to 102 atoms): 624 to 5,277 s each on 16 vCPUs (AMD EPYC, Intel Xeon).", "r²SCAN response to a field in VASP, 4 runs (100 to 102 atoms): 1,256 to 3,147 s each on 16 vCPUs (AMD EPYC).", "r²SCAN+rVV10 force constants in VASP, 4 runs (100 to 102 atoms): 1,172 to 1,910 s each on 16 vCPUs (AMD EPYC, Intel Xeon).", "r²SCAN+rVV10 elastic constants in VASP, 6 runs (100 to 102 atoms): 1,970 to 4,486 s each on 16 vCPUs (AMD EPYC).", "HSE06 levels in VASP, 4 runs (100 to 102 atoms): 195 to 313 s each on 16 vCPUs (AMD EPYC, Intel Xeon).", "r²SCAN optical spectrum in VASP, 4 runs (100 to 102 atoms): 1,021 to 1,804 s each on 16 vCPUs (AMD EPYC, Intel Xeon)."]}